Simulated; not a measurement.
{"formula": "SrPt3ZnB", "space_group": "P6/mmm", "property": "plasma frequency and Fermi velocity", "method": {"name": "r²SCAN", "program": "The DFT code and BoltzTraP2 26.3.1", "known_error": "In our tests on 28 metals, its plasma frequencies missed the measured ones by 13% in the median and were mostly too high, most of all in the magnets Fe and FeSn, at 1.7 and 2.6 times the measured."}, "notes": ["BoltzTraP2 interpolated the bands from 95 irreducible k-points. The sums over the Fermi surface are at 300 K, without spin–orbit coupling. The plasma frequency is Drude's, unscreened. All electrons are taken to have one mean free path λ, which isn't calculated. Correlations that make electrons heavier are left out."], "structure": {"cell": {"a": 5.623, "c": 7.172}, "sites": [["Sr", "1a", 0, 0, 0], ["Sr", "1b", 0, 0, 0.5], ["Pt", "6i", 0.5, 0, 0.2938], ["Zn", "2c", "1/3", "2/3", 0], ["B", "2d", "1/3", "2/3", 0.5]], "relaxed_in": "r²SCAN", "starting_structure": "a calculated one, made by putting other elements into a structure from the Materials Project or the Crystallography Open Database and relaxing it with the learned potential PET-OMat"}, "values": {"plasma_frequency_eV": 4.73, "rms_fermi_velocity_1e5_m_per_s": 7.16, "resistivity_times_mean_free_path_1e-16_ohm_m2": 17.2, "lowest_plasma_frequency_eV": 3.95, "highest_plasma_frequency_eV": 6.0, "resistivity_times_mean_free_path_along_best_axis_1e-16_ohm_m2": 11.8, "resistivity_times_mean_free_path_along_worst_axis_1e-16_ohm_m2": 22.2}, "ground_state": {"method": "r²SCAN", "program": "dft", "energy_above_hull_meV_per_atom": 0, "magnetic_order": "none"}, "notes_on_the_results": {"notes": ["The plasma frequency is 3.95 eV in the ab plane and 6.00 along c, with a root mean square of 4.73. On their own k-mesh, these sums have 0.27 states per eV and atom at the Fermi level.", "The resistivity times λ is 22.2 × 10⁻¹⁶ Ω m² in the ab plane and 11.8 along c, with a harmonic mean of 17.2."]}, "run_times": {"this_property": ["r²SCAN single point with band energies (12 atoms, 294 k-points, bands at 48 k-points): 21 s on 4 vCPUs (AMD EPYC).", "r²SCAN single point with band energies, 2 runs (12 atoms, 294 k-points): 11 s (bands at 95 k-points) and 23 s (bands at 320 k-points) on 16 vCPUs (AMD EPYC).", "BoltzTraP2, band interpolation and Boltzmann transport, 2 runs (12 atoms, 6 bands): 8 s (48 irreducible k-points) and 8 s (95 irreducible k-points) on 4 vCPUs (AMD EPYC).", "Together these used 12 vCPU-minutes."]}}